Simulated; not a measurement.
{"formula": "Ba2ZnO3", "space_group": "C2/c", "property": "point defect", "of": {"defect": "K on Ba's site", "site": ["Ba", "8f", 0.2336, 0.2051, 0.3474]}, "method": {"name": "r²SCAN supercell at one k-point, searched from several starting structures in PBEsol, relaxed in VASP, given its energies by single points in our DFT code, corrected for its size, and set against HSE06's band edges", "program": "VASP 6.6.1 for the supercells' structures, with our DFT code for their energies, our DFT code for the band edges and the permittivity, and pydefect 0.10.1 for the correction", "known_error": "Twenty-four acceptors' levels were 0.26 eV from measured ones on average, and mostly too deep; formation energies were 0.5 eV off for Schottky and Frenkel pairs, nearly all in halides, and a like calculation of neutral oxygen vacancies was 0.8 eV off. All those tests but the oxygen vacancies' had VASP's energies for the supercells, and not our DFT code's. The cells weren't relaxed again in our DFT code, which would usually change the energies only slightly."}, "notes": ["Charges from +1 to −1 were calculated, in a supercell of 72 atoms whose images lie 10.5 Å apart. There, at one mean-value k-point, away from Γ, VASP relaxed nine defect structures with PBEsol, and then, with r²SCAN, the best at each charge that the defect held. A relaxation stops, often at its first step in the second functional, once it is predicted to gain under 4 meV more in the first or 8 meV in the second, and that gain is counted. One that runs out of steps may have up to 50 meV left. The size correction (after Kumagai and Oba) uses a static permittivity of 17 to 22 by axis. Of two sites it is on the one that is lowest at a charge of −1, by 0.07 eV in PBEsol. Its other charges were started only there, and on another site its levels may differ.", "The remaining notes are on the crystal's structure and ground state.", "The gap in r²SCAN is typically 20 to 30% too narrow, by our tests."], "caution": "Some of these results are doubtful; see the notes after them.", "values": {"host_band_gap_eV": 4.41, "stable_charges": [0, -1], "further_charges_may_be_stable": true, "transition_levels": [{"charges": "0/-1", "above_valence_band_eV": null, "below_conduction_band_eV": null}], "formation_energy_with_fermi_level_at_valence_band_top_eV": {"+1": null, "0": null, "-1": 1.45}, "formation_energy_with_fermi_level_in_mid_gap_eV": -0.75, "growth_for_these_energies": {"favours_the_defect": "most", "chemical_potentials_from_elements_at_0_K_eV": {"K": -1.3, "Ba": -4.42}, "in_equilibrium_with": ["O₂ gas at 1000 K and 1 bar", "solid K₂ZnO₂ from the Materials Project"]}}, "structure": {"cell": {"a": 5.849, "b": 11.374, "c": 12.585, "beta": 93.29}, "sites": [["Ba", "8f", 0.2336, 0.2051, 0.3474], ["Ba", "8f", 0.2409, 0.1037, 0.925], ["Zn", "8f", 0.2294, 0.4983, 0.8362], ["O", "4e", 0, 0.003, 0.25], ["O", "4e", 0, 0.4063, 0.25], ["O", "8f", 0.1818, 0.3297, 0.8669], ["O", "8f", 0.2271, 0.0985, 0.5352]], "relaxed_in": "r²SCAN", "starting_structure": "a measured one from the Crystallography Open Database"}, "ground_state": {"method": "r²SCAN", "program": "our DFT code", "energy_above_hull_meV_per_atom": 0, "magnetic_order": "none"}, "notes_on_the_results": {"notes": ["Aligned by the mean electrostatic potential, HSE06's valence-band top lies 0.81 eV below r²SCAN's, and its conduction-band bottom 0.21 eV above r²SCAN's, whose gap is 3.39 eV with the supercell's settings. Unless it is said below, a deep level stays put while those edges move, so its depth changes by that edge's shift.", "The formation energies and levels are from single points in our DFT code with r²SCAN, at the same k-point, on the structures that VASP relaxed: the perfect cell's and the defect's at charges of +1 and −1. The elements' energies are our DFT code's too, as the chemical potentials are. The structures, the spins, the orbitals that decide which states count, the trapped hole's binding and the band masses are VASP's. So are r²SCAN's own gap and band edges above.", "The level (0/−1) isn't settled: at a charge of 0, the search for a trapped hole found only one that has at most a quarter of its orbital on any one atom, and whose depth this method can't give. Such a carrier can still be a small polaron that one atom shares with its neighbours. By r²SCAN or r²SCAN+rVV10, with the self-interaction taken out, most that we examined had over two thirds of their orbital on seven atoms. It isn't known whether the defect can turn positive.", "At a charge of −1, it has 6 O at 2.71 to 3.07 Å and 1 Zn at 3.27 Å, where Ba had 6 O at 2.65 to 2.91 Å and 1 Zn at 3.28 Å.", "At a charge of +1 it or the atoms near it can rearrange, but the best such structure that was found didn't come out stable: it has 7 O at 2.67 to 3.23 Å, where Ba had 7 O at 2.65 to 3.27 Å, and one O atom has moved 1.8 Å off its site.", "These further numbers aren't settled. At a charge of 0 the search for a trapped hole found one that is bound by 0.66 eV, but only 18% of it lies on its leading atom. The distortion that traps the hole costs 0.50 eV, so that its light would peak at 3.25 eV.", "These numbers aren't settled, and are only for information. With the Fermi level at the valence-band top, the formation energy came out at 1.36 eV or less at a charge of 0. A bound isn't a run's energy, but that of the next charge with a weakly bound carrier added.", "O₂ is taken as no richer than at 1000 K and 1 bar, and all else is at 0 K. With the Fermi level less than 2.96 eV below the conduction-band bottom its energy is below zero, so it would form until it had pushed the Fermi level back.", "Only the nearest neighbours are listed, so longer bonds may be left out. HSE06 often makes so wide a gap too narrow, by a few tenths of an eV or, in the widest, by over 2 eV, so levels may lie further from one edge or both than is given, and one just inside the true gap may be missed. The edges' error also passes into the formation energies of charged states, and of those with a shallow or localised carrier.", "With two or more holes, this defect may have a lower structure than the search found, since two O atoms can then bond, and not every pair was tried. So the values that this is likeliest to change aren't given, and the others are for the structures that were found."]}, "run_times": {"this_property": ["Our DFT code, r²SCAN single point, 4 runs: from 13 s (24 atoms, 24 k-points) to 57 s (72 atoms, 1 k-point) on 4 vCPUs, summing to 2.4 min.", "Our DFT code, HSE06 single point with band energies (24 atoms, 20 k-points, bands at 1 k-point): 2.6 min on 16 vCPUs (AMD EPYC).", "Our DFT code, r²SCAN single point with band energies (24 atoms, 50 k-points, bands at 4 k-points): 10 s on 16 vCPUs (AMD EPYC).", "Our DFT code, r²SCAN DFPT Γ-point phonons, permittivity and Born charges with their ground state (24 atoms, 24 k-points, further k-points of its own for the field's response): 72 s on 16 vCPUs (AMD EPYC).", "pydefect, finite-size charge corrections, 19 runs: 2 to 4 s each on 4 vCPUs (AMD EPYC), summing to 48 s.", "Its runs, timed or not, include those on the perfect crystal, and any on an element, but not those behind its hull of competing phases."]}}